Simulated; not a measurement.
{"formula": "Ag2HgSiS4", "space_group": "I-42m", "property": "point defect", "of": {"defect": "S on Hg's site"}, "method": {"name": "r²SCAN supercell at one k-point, searched from several starting structures in PBEsol, corrected for its size, and set against HSE06's band edges", "program": "VASP 6.6.1, with our DFT code for the band edges and the permittivity, and pydefect 0.10.1 for the correction"}, "notes": ["Charges from +4 to −2 were calculated, in a supercell of 48 atoms whose images lie 10.5 Å apart. There, at one mean-value k-point, away from Γ, VASP relaxed 24 defect structures with PBEsol, and then, with r²SCAN, the best at each charge that the defect held. A relaxation stops, often at its first step in the second functional, once it is predicted to gain under 4 meV more in the first or 8 meV in the second, and that gain is counted. One that runs out of steps may have up to 50 meV left. The size correction (after Kumagai and Oba) uses a static permittivity of 9.4 to 15.1 by axis.", "The remaining notes are on the crystal's structure and ground state.", "r²SCAN puts Cu's and Ag's filled d levels too high, so such a compound's gap is typically 0.6 to 1.1 eV too narrow, and can close."], "caution": "Some of these results are doubtful; see the notes after them.", "values": {"host_band_gap_eV": 1.53, "stable_charges": [0, -2], "further_charges_may_be_stable": true, "transition_levels": [{"charges": "0/-2", "above_valence_band_eV": 1.17, "below_conduction_band_eV": 0.36}], "formation_energy_with_fermi_level_at_valence_band_top_eV": {"+1": 1.48, "0": 1.27, "-1": 2.44, "-2": 3.6}, "formation_energy_with_fermi_level_in_mid_gap_eV": 1.27, "growth_for_these_energies": {"favours_the_defect": "most", "chemical_potentials_from_elements_at_0_K_eV": {"S": 0.0, "Hg": -0.48}, "in_equilibrium_with": ["elemental S", "solid HgS from the Materials Project"]}, "opposite_growth": {"chemical_potentials_from_elements_at_0_K_eV": {"S": -0.48, "Hg": 0.0}, "in_equilibrium_with": ["elemental Hg", "solid HgS from the Materials Project"], "adds_to_formation_energy_eV": 0.96}, "capture_of_a_carrier": {"charge_before": -2, "captures": "hole", "zero_phonon_line_eV": 1.16, "relaxation_energy_eV": 0.22, "mean_phonon_energy_meV": 37, "huang_rhys_factor": 5.9, "classical_barrier_to_nonradiative_capture_eV": 1.01, "emission_peak_if_radiative_eV": 0.94, "emission_width_at_300_K_eV": 0.27}}, "structure": {"cell": {"a": 5.567, "c": 11.573}, "sites": [["Ag", "4d", 0, 0.5, 0.25], ["Hg", "2a", 0, 0, 0], ["Si", "2b", 0, 0, 0.5], ["S", "8i", 0.2155, 0.2155, 0.3873]], "relaxed_in": "r²SCAN", "starting_structure": "a calculated one, made by putting other elements into a structure from the Materials Project or the Crystallography Open Database and relaxing it with the learned potential PET-OMat"}, "ground_state": {"method": "r²SCAN", "program": "our DFT code", "energy_above_hull_meV_per_atom": 10, "magnetic_order": "none"}, "notes_on_the_results": {"notes": ["Aligned by the mean electrostatic potential, HSE06's valence-band top lies 0.49 eV below r²SCAN's, and its conduction-band bottom 0.24 eV above r²SCAN's, whose gap is 0.80 eV with the supercell's settings. These values leave out spin–orbit coupling, which hardly changes the ground state's gap. Unless it is said below, a deep level stays put while those edges move, so its depth changes by that edge's shift.", "The level (0/−2) takes more than one electron at once, but there the charge −1 lies 0.00 eV higher, so near that a negative U isn't shown. No positive state was found to be stable in the gap (though the crossing (+1/0) lies only 0.20 eV inside the valence band).", "At a charge of 0, it has 2 S at 2.08 Å, where Hg had 4 S at 2.59 Å (of which 2 S are now 3.12 to 3.20 Å away), and lies 0.9 Å off the site. At a charge of −2, it has 1 S at 2.08 Å and 2 Ag at 2.49 Å, where Hg had 4 S at 2.59 Å (of which 3 S are now 3.30 to 3.41 Å away), and lies 1.5 Å off the site, and 2 Ag atoms have moved 1.1 to 1.2 Å towards the defect's site.", "These energies put the crystal 2 meV per atom above its competing phases of other formulas, which is within the functional's error, so it is taken as level with them, which narrows the chemical potentials' range or fixes them.", "At a charge of −2 the defect can capture a hole from the valence-band top, which frees 1.16 eV. The atoms then move, by 2.4 amu^½ Å in mass-weighted distance, and give 0.22 eV to phonons, so the emission peaks at 0.94 eV. Of that relaxation, 0.12 eV is the correction for the cell's size, mostly for the ions' polarisation beyond it. The motion and its forces are only those within the cell. By the forces that set off that motion, the phonons' mean energy is 37 meV, and so the Huang–Rhys factor is 5.9. That makes the band 0.21 eV wide at half its height in the cold, and 0.27 eV at 300 K. The two states' parabolas cross 1.0 eV up, which is the classical barrier to capture without light. Any error in HSE06's gap passes into these energies. This capture is at the level (−1/−2), 1.16 eV above the valence-band top and 0.37 eV below the conduction-band bottom. That isn't among the levels above, since the state at a charge of −1 misses being stable by 0.00 eV where it comes nearest. In that state, with one unpaired electron and 48% of the atoms' spin on two S, it has 1 S at 2.04 Å, where Hg had 4 S at 2.59 Å (of which 3 S are now 3.28 to 3.31 Å away), and lies 1.4 Å off the site, and 2 Ag atoms have moved 1.0 to 1.1 Å towards the defect's site. Stiff modes rule the phonons' mean energy, so the Huang–Rhys factor is a lower bound. In our tests in GaN, this method's emission peaks were 0.15 to 0.9 eV too low.", "The charge +1 would be stable if its energy weren't taken to move with the valence-band top from r²SCAN to HSE06. In our runs HSE06 gave about two thirds of such defects a positive charge, so any level near that band may be wrong, and +1 may be stable.", "At a charge of +1, where it isn't stable, the last carriers may be the band's own, which only so small a cell holds near the defect. Only the nearest neighbours are listed, so longer bonds may be left out.", "The remaining notes are on the crystal's structure and ground state.", "The crystal lies 10 meV per atom above another structure of this formula, one built by analogy with a form of Cu₂HgSiS₄, in space group Pmn2_1."], "on_the_method": {"known_error": "This sort of defect wasn't checked systematically, but donors' levels deeper than 0.1 eV were 0.4 eV from measured ones on average, and anion vacancies' 0.6 eV; formation energies were 0.5 eV off for Schottky and Frenkel pairs, nearly all in halides, and a like calculation of neutral oxygen vacancies was 0.8 eV off."}}, "run_times": {"this_property": ["Our DFT code, HSE06 single point with band energies (8 atoms, 75 k-points, bands at 3 k-points): 37 s on 16 vCPUs (AMD EPYC).", "Our DFT code, r²SCAN single point with band energies (8 atoms, 147 k-points, bands at 4 k-points): 7 s on 4 vCPUs (AMD EPYC).", "Our DFT code, r²SCAN DFPT Γ-point phonons, permittivity and Born charges with their ground state (8 atoms, 147 k-points, 8×8×8 k-mesh for the density and further k-points of its own for the field's response): 43 s on 16 vCPUs (AMD EPYC).", "Our DFT code, r²SCAN DFPT Γ-point phonons with their ground state (8 atoms, 600 k-points): 47 s on 16 vCPUs (AMD EPYC).", "pydefect, finite-size charge corrections, 23 runs: 2 to 5 s each on 4 vCPUs (AMD EPYC), summing to 67 s.", "Its runs, timed or not, include those on the perfect crystal, and any on an element, but not those behind its hull of competing phases."]}}